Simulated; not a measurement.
{"material": "amorphous SiO₂/largely crystalline HfO₂ with an oxide layer of 50% La and 50% Pm", "family": "dipole layers between amorphous silica and largely crystalline hafnia", "design": {"dopant": "La", "codopant": "Pm", "share": 50}, "added_cations_1e14_per_cm2": {"La": 3.63, "Pm": 3.63}, "method": "Learned potentials made this structure. NEP89 quenched the two films, and PET-MAD relaxed them, and then, with every mass set to 25 u, melted the middle of the stack at 5000 K, held it at 3200 K for 4.5 ps, cooled it to 1400 K in 9 ps and then to 100 K, and relaxed it. r²SCAN in our DFT code at 500 eV (PAW, Γ point, dipole correction) then relaxed it for up to 12 steps, towards 0.12 eV/Å. Atoms tagged 0 stayed where the potentials put them, and those tagged 2 moved as one body. The undoped stacks' and crystalline oxides' values were calculated beforehand in our DFT code, with the same PAW files. A threshold shift is the vacuum step of a blank, which is the same stack with a layer of HfO₂, less this stack's. The learned potential is poor for open 4f shells, so it melted La in place of Pm, and only the DFT relaxation tells the two apart. There Pm is trivalent, with its 4f electrons held in the core, so their levels are left out of the gap.", "check_against_measurements": "This method missed its check: for six elements, differences between mean shifts were 0.32 V off, where 0.25 was allowed and predicting no change gives 0.44. That supports a large change's direction, and not its size. The other quantities are unchecked. No measured shift was compared for Pm.", "limits": "There is no silicon channel, gate metal or fixed charge, and the layer was put at the interface by hand. The potentials have no explicit long-range electrostatics. PET-MAD's energies favour large dipoles more than r²SCAN's do, so it probably exaggerates differences between layers. The slab's free faces can set its gap. The melt's height is fixed by an assumed volume for each oxide, which the added thickness mostly repeats.", "note": "This is one small glass. Its step scatters from glass to glass by 0.6 to 1.2 V, depending on the layer, so only the mean of many is a prediction. A state's shares are as our DFT code divides it among the atoms, and another division would give other shares.", "caution": "Some of these results are doubtful; see the notes after them.", "zero_of_the_shifts": "The blank only adds HfO₂ to HfO₂, which should shift nothing, yet its vacuum step lies 0.26 ± 0.05 V from that of the stack with no layer, for an unknown cause. So the zero of these shifts is unsure by about that much, and those from the blank were mostly more negative than the measured ones.", "threshold_shift_of_all_cells_V": {"mean": -0.675, "standard_error": 0.064, "cells": 128, "mean_from_the_stack_with_no_layer": -0.411}, "r2SCAN": {"vacuum_step_hafnia_less_silica_eV": -0.716, "slab_gap_eV": 4.297, "highest_filled_state_shares": {"Si": 0.0, "O": 0.95, "Hf": 0.04, "La": 0.0, "Pm": 0.0}, "lowest_empty_state_shares": {"Si": 0.03, "O": 0.47, "Hf": 0.08, "La": 0.24, "Pm": 0.17}, "threshold_shift_V": -0.135, "largest_force_left_eV_per_angstrom": 0.135, "dopants": {"La": {"effective_coordination_number": 4.73, "oxygen_bond_angstrom": 2.386, "share_of_its_oxygens_on_Si": 0.32, "share_of_its_oxygens_on_Hf": 0.68}, "Pm": {"effective_coordination_number": 5.34, "oxygen_bond_angstrom": 2.368, "share_of_its_oxygens_on_Si": 0.39, "share_of_its_oxygens_on_Hf": 0.61}}, "Si_O_Si_bridges": 41, "oxygens_on_one_Si": 14, "O_O_bonds": 0}, "structure_from_the_learned_potentials": {"cell_angstrom": [10.5, 10.5, 29.0], "elements": "Si O Si O O O O O O Si O O O O Si Si O Si O Si O O O O Si O Si Si O O Si O O Si Si Si O O O Si O Si O O O Si Si Si Si O O O O O O O O O O O Si Si O O Si O O Si O O O O O O O Hf Hf O O Hf O O O Hf O O Hf O Hf O O Hf O Hf O O Hf Hf O O Hf O O Hf O O O O Hf Hf Hf O O O O O Hf O Hf O O O O O O O O Hf Hf O O O Hf Hf Hf O O O O O O Hf Hf O La La O Pm La O Pm O O O O O O Pm O O Pm La O O", "tags": "00010100001101010001111001111001111101100101001000011001000111011110001111212111112121212121211111221211212122221112212222211211122122121222122211111111111111111111", "positions_angstrom": [[9.522, 5.212, 6.298], [1.116, 10.161, 7.509], [8.882, 2.516, 6.291], [1.106, 8.153, 13.158], [2.77, 6.05, 5.466], [6.583, 2.389, 10.757], [8.828, 3.955, 5.514], [6.67, 3.954, 8.864], [2.35, 8.626, 5.584], [1.227, 9.735, 5.919], [0.412, 5.814, 12.501], [7.398, 7.824, 12.579], [7.623, 1.512, 6.024], [4.514, 8.123, 10.121], [9.323, 7.994, 6.238], [3.43, 4.38, 9.028], [2.025, 3.406, 5.203], [4.542, 7.228, 8.749], [2.175, 1.933, 7.254], [3.326, 0.408, 10.789], [8.325, 3.057, 12.556], [0.778, 1.805, 9.385], [2.413, 1.645, 11.394], [5.944, 7.46, 7.93], [6.15, 8.318, 6.55], [4.847, 0.492, 11.179], [8.409, 8.583, 11.578], [10.081, 8.042, 9.393], [2.953, 0.344, 9.216], [8.635, 5.38, 7.666], [1.447, 2.0, 5.797], [7.551, 9.716, 10.652], [8.852, 1.404, 10.346], [3.162, 4.67, 15.507], [8.178, 2.731, 10.996], [1.451, 2.712, 10.563], [1.71, 0.561, 5.076], [4.308, 3.066, 9.409], [4.583, 5.546, 15.619], [3.375, 7.465, 6.034], [9.518, 6.581, 5.456], [3.775, 8.218, 11.592], [7.717, 8.217, 6.13], [4.3, 5.713, 9.327], [3.365, 7.484, 7.659], [2.111, 4.739, 6.179], [1.226, 7.082, 11.889], [8.258, 4.146, 8.641], [6.875, 0.624, 7.19], [3.033, 4.495, 7.475], [9.944, 7.774, 7.744], [4.681, 8.406, 12.935], [0.326, 3.051, 11.594], [5.924, 9.937, 6.642], [8.842, 2.826, 7.889], [9.981, 9.671, 9.58], [4.935, 7.755, 5.579], [0.576, 4.932, 6.678], [10.242, 9.147, 5.549], [0.842, 7.489, 10.297], [8.581, 10.498, 9.609], [5.848, 2.658, 9.322], [5.98, 1.523, 8.183], [8.861, 7.531, 10.377], [3.948, 1.796, 14.789], [8.752, 4.055, 10.182], [9.402, 9.499, 12.458], [1.67, 0.915, 8.406], [10.326, 1.927, 5.919], [8.086, 10.448, 8.036], [2.132, 4.07, 9.97], [5.478, 1.995, 14.152], [6.178, 3.618, 17.265], [2.936, 4.184, 17.061], [1.32, 4.644, 23.92], [4.447, 10.362, 18.165], [8.325, 6.089, 22.39], [3.241, 3.285, 14.657], [1.491, 8.538, 16.125], [1.386, 5.139, 18.262], [8.075, 8.43, 19.004], [1.291, 1.093, 20.35], [6.568, 2.253, 21.914], [1.195, 10.107, 17.541], [1.313, 2.2, 23.857], [2.057, 5.78, 15.083], [3.068, 3.496, 23.496], [5.123, 8.75, 19.414], [6.57, 3.503, 23.5], [0.213, 4.09, 16.912], [4.823, 9.895, 23.916], [2.904, 2.22, 19.746], [10.066, 7.496, 21.899], [6.492, 1.795, 16.025], [8.426, 1.074, 20.288], [1.355, 6.556, 20.099], [9.892, 7.53, 19.667], [4.766, 4.97, 17.945], [6.573, 10.223, 22.103], [8.326, 9.901, 23.914], [10.041, 2.134, 19.776], [3.073, 4.967, 22.104], [8.717, 3.504, 19.105], [6.585, 7.334, 19.791], [10.069, 10.222, 22.093], [1.316, 3.61, 19.508], [3.068, 2.246, 21.908], [2.798, 9.104, 18.502], [4.823, 0.838, 22.394], [10.073, 8.75, 23.482], [1.32, 0.834, 22.381], [10.061, 2.25, 21.902], [2.706, 1.034, 18.095], [0.307, 2.661, 14.265], [8.314, 6.252, 20.294], [8.321, 2.208, 23.866], [4.823, 6.086, 22.393], [10.22, 6.36, 18.027], [3.074, 8.748, 23.486], [6.583, 7.501, 21.908], [3.076, 7.494, 21.904], [3.075, 10.219, 22.096], [4.817, 4.647, 23.924], [4.441, 1.414, 16.307], [2.743, 9.53, 11.49], [1.322, 7.453, 23.852], [4.601, 0.978, 20.043], [10.267, 2.268, 16.174], [10.027, 4.025, 13.11], [8.332, 7.457, 23.865], [6.572, 4.974, 22.111], [4.795, 6.272, 20.255], [8.32, 0.842, 22.388], [1.322, 6.081, 22.386], [3.271, 7.597, 19.742], [4.816, 2.204, 23.87], [8.362, 2.665, 16.093], [4.828, 7.454, 23.863], [8.322, 4.651, 23.921], [10.071, 4.968, 22.1], [3.139, 6.36, 18.158], [6.578, 8.751, 23.492], [10.068, 3.497, 23.492], [1.324, 9.895, 23.907], [6.204, 10.482, 12.872], [0.894, 0.19, 13.345], [8.936, 5.206, 14.364], [3.493, 7.974, 15.302], [8.36, 4.881, 17.373], [0.428, 0.366, 15.668], [6.936, 6.201, 14.027], [4.363, 3.646, 19.363], [10.431, 1.301, 17.977], [2.852, 6.883, 11.782], [4.976, 9.058, 16.617], [3.121, 0.584, 14.134], [6.379, 6.236, 18.079], [0.019, 7.038, 14.96], [8.008, 7.316, 15.554], [7.194, 0.147, 15.127], [6.606, 2.384, 19.547], [7.368, 9.097, 16.871], [0.098, 9.128, 18.792], [6.418, 0.703, 17.801]]}, "structure_after_r2SCAN": {"cell_angstrom": [10.5, 10.5, 29.0], "elements": "Si O Si O O O O O O Si O O O O Si Si O Si O Si O O O O Si O Si Si O O Si O O Si Si Si O O O Si O Si O O O Si Si Si Si O O O O O O O O O O O Si Si O O Si O O Si O O O O O O O Hf Hf O O Hf O O O Hf O O Hf O Hf O O Hf O Hf O O Hf Hf O O Hf O O Hf O O O O Hf Hf Hf O O O O O Hf O Hf O O O O O O O O Hf Hf O O O Hf Hf Hf O O O O O O Hf Hf O La La O Pm La O Pm O O O O O O Pm O O Pm La O O", "tags": "00010100001101010001111001111001111101100101001000011001000111011110001111212111112121212121211111221211212122221112212222211211122122121222122211111111111111111111", "positions_angstrom": [[9.522, 5.212, 6.298], [1.116, 10.161, 7.509], [8.882, 2.516, 6.291], [1.054, 8.269, 12.985], [2.77, 6.05, 5.466], [6.57, 2.368, 10.734], [8.828, 3.955, 5.514], [6.67, 3.954, 8.864], [2.35, 8.626, 5.584], [1.227, 9.735, 5.919], [0.136, 5.973, 12.32], [6.815, 7.239, 11.881], [7.623, 1.512, 6.024], [4.465, 8.134, 10.094], [9.323, 7.994, 6.238], [3.426, 4.39, 9.026], [2.025, 3.406, 5.203], [4.542, 7.228, 8.749], [2.175, 1.933, 7.254], [3.304, 0.425, 10.737], [8.328, 2.955, 12.537], [0.755, 1.799, 9.378], [2.417, 1.69, 11.316], [5.944, 7.46, 7.93], [6.15, 8.318, 6.55], [4.831, 0.493, 11.07], [8.026, 8.12, 11.33], [10.039, 7.998, 9.352], [2.967, 0.352, 9.162], [8.635, 5.38, 7.666], [1.447, 2.0, 5.797], [7.467, 9.533, 10.557], [8.809, 1.263, 10.447], [2.699, 4.686, 15.056], [8.16, 2.663, 10.989], [1.42, 2.755, 10.539], [1.71, 0.561, 5.076], [4.302, 3.078, 9.396], [4.074, 5.637, 15.062], [3.375, 7.465, 6.034], [9.518, 6.581, 5.456], [3.67, 8.206, 11.529], [7.717, 8.217, 6.13], [4.307, 5.714, 9.326], [3.365, 7.484, 7.659], [2.111, 4.739, 6.179], [1.13, 7.132, 11.787], [8.258, 4.146, 8.641], [6.875, 0.624, 7.19], [3.033, 4.495, 7.475], [9.944, 7.774, 7.744], [4.512, 8.366, 12.912], [0.311, 3.104, 11.582], [5.924, 9.937, 6.642], [8.842, 2.826, 7.889], [9.936, 9.607, 9.654], [4.935, 7.755, 5.579], [0.576, 4.932, 6.678], [10.242, 9.147, 5.549], [0.818, 7.492, 10.199], [8.523, 10.398, 9.624], [5.836, 2.66, 9.313], [5.98, 1.523, 8.183], [8.757, 7.329, 10.096], [3.532, 1.831, 14.436], [8.757, 3.978, 10.175], [8.91, 8.697, 12.556], [1.67, 0.915, 8.406], [10.326, 1.927, 5.919], [8.086, 10.448, 8.036], [2.107, 4.103, 9.935], [5.079, 1.864, 13.819], [5.67, 3.62, 16.914], [2.528, 4.162, 16.614], [0.738, 4.558, 23.367], [3.837, 10.416, 17.634], [7.743, 6.003, 21.836], [2.925, 3.338, 14.166], [0.841, 8.461, 15.779], [0.853, 5.133, 17.712], [7.556, 8.395, 18.55], [0.714, 1.056, 19.805], [5.986, 2.167, 21.361], [0.599, 10.031, 17.113], [0.732, 2.114, 23.304], [1.462, 5.685, 14.738], [2.487, 3.41, 22.943], [4.594, 8.695, 18.839], [5.988, 3.417, 22.947], [-0.35, 3.934, 16.607], [4.241, 9.808, 23.363], [2.309, 2.21, 19.222], [9.485, 7.41, 21.346], [6.036, 1.832, 15.692], [7.834, 1.002, 19.761], [0.824, 6.479, 19.548], [9.348, 7.456, 19.163], [4.243, 4.974, 17.618], [5.991, 10.137, 21.55], [7.744, 9.815, 23.361], [9.422, 2.082, 19.265], [2.491, 4.881, 21.551], [8.073, 3.429, 18.646], [6.041, 7.3, 19.268], [9.488, 10.136, 21.54], [0.806, 3.62, 19.009], [2.486, 2.16, 21.355], [2.24, 9.14, 18.064], [4.241, 0.751, 21.841], [9.491, 8.664, 22.929], [0.739, 0.748, 21.828], [9.48, 2.164, 21.349], [2.075, 1.043, 17.542], [0.153, 2.741, 14.142], [7.736, 6.161, 19.737], [7.739, 2.122, 23.313], [4.241, 5.999, 21.84], [9.683, 6.344, 17.49], [2.493, 8.662, 22.933], [6.001, 7.415, 21.354], [2.495, 7.408, 21.351], [2.493, 10.133, 21.543], [4.235, 4.56, 23.371], [3.963, 1.535, 15.981], [2.692, 9.543, 11.385], [0.741, 7.367, 23.299], [4.017, 0.928, 19.509], [9.673, 2.184, 15.789], [9.897, 4.158, 13.048], [7.751, 7.371, 23.312], [5.99, 4.887, 21.558], [4.243, 6.178, 19.646], [7.739, 0.755, 21.835], [0.74, 5.994, 21.832], [2.726, 7.588, 19.192], [4.234, 2.117, 23.317], [7.826, 2.784, 15.569], [4.246, 7.368, 23.31], [7.74, 4.565, 23.368], [9.49, 4.881, 21.547], [2.619, 6.415, 17.573], [5.996, 8.665, 22.939], [9.487, 3.411, 22.939], [0.742, 9.808, 23.354], [6.11, 10.323, 12.76], [0.601, 0.346, 13.052], [8.553, 5.305, 14.085], [2.825, 7.826, 14.943], [7.854, 4.88, 16.924], [-0.177, 0.296, 15.18], [6.376, 6.161, 13.72], [3.875, 3.58, 18.965], [9.752, 1.15, 17.514], [2.751, 6.86, 11.718], [4.306, 9.129, 16.075], [2.629, 0.624, 13.898], [5.847, 6.297, 17.496], [-0.702, 7.366, 14.357], [7.45, 7.537, 14.966], [6.907, 0.195, 14.88], [6.021, 2.319, 19.061], [6.65, 9.02, 16.516], [-0.413, 9.077, 18.445], [5.889, 0.698, 17.398]]}, "notes_on_the_results": {"known_limit": "Where our DFT code holds a lanthanide's 4f shell in the core, it uses pslibrary's PAW files with an added f projector. That projector was set by agreement with VASP, so a repeat in VASP isn't wholly independent. "}, "run_times": ["melt and quench of 2 cells with the learned potential PET-MAD, 64 runs (164 atoms): 2,078 to 4,706 s each on 4 vCPUs (AMD EPYC, Intel Xeon).", "r²SCAN relaxation in our DFT code, 128 runs (164 atoms): 149 to 1,070 s each on 16 vCPUs (AMD EPYC, Intel Xeon).", "HSE06 single point in our DFT code, 4 runs (164 atoms): 526 to 915 s each on 16 vCPUs (AMD EPYC, Intel Xeon)."]}